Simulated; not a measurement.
{"formula": "C20H20O6", "space_group": "P-1", "property": "spin–orbit splittings at the band edges", "method": {"name": "r²SCAN with spin–orbit coupling", "program": "dft", "known_error": "In our tests on 11 semiconductors with no atom heavier than tellurium, r²SCAN's split-off energies were typically 5% under the measured ones (in Carrier and Wei, arXiv:cond-mat/0403409), while its gaps are usually too narrow, and its spin splittings have had only one test against measurement (Sakano et al., arXiv:1205.3005)."}, "notes": ["The bands, and so the gap, were made self-consistent with spin–orbit coupling, with no atom moved.", "The crystal has an inversion, which with time reversal keeps every level twofold, so no band's spins are split.", "Coordinates of k are in the reciprocal axes of the conventional cell.", "The remaining notes are on the crystal's structure and ground state.", "In a crystal of molecules, the gap in r²SCAN+rVV10 was typically 35 to 45% narrower than by G₀W₀ in our tests."], "values": {"r²SCAN_gap_without_the_coupling_eV": 3.73, "r²SCAN_gap_with_the_coupling_eV": 3.73, "valence_top_at": "near k = (0, 0.42, −0.25)", "conduction_bottom_at": "zone-boundary point k = (0, 0, 0.5)", "valence_spin_splitting_meV": 0, "valence_spin_splitting_coefficient_α_eV_Å": 0, "conduction_spin_splitting_meV": 0, "conduction_spin_splitting_coefficient_α_eV_Å": 0}, "structure": {"cell": {"a": 5.3, "b": 8.07, "c": 10.21, "alpha": 91.39, "beta": 85.4, "gamma": 72.64}, "sites": [["C", "2i", 0.0249, 0.2011, 0.2542], ["C", "2i", 0.0151, 0.7052, 0.8581], ["C", "2i", 0.0681, 0.0256, 0.597], ["C", "2i", 0.0996, 0.9269, 0.7199], ["C", "2i", 0.1831, 0.7371, 0.9477], ["C", "2i", 0.2028, 0.9258, 0.461], ["C", "2i", 0.2645, 0.9573, 0.8113], ["C", "2i", 0.3083, 0.8639, 0.9242], ["C", "2i", 0.3335, 0.7363, 0.473], ["C", "2i", 0.3923, 0.6626, 0.1444], ["H", "2i", 0.0805, 0.3941, 0.1218], ["H", "2i", 0.1335, 0.1406, 0.6087], ["H", "2i", 0.1544, 0.2292, 0.3228], ["H", "2i", 0.3171, 0.7927, 0.1929], ["H", "2i", 0.3464, 0.9847, 0.4156], ["H", "2i", 0.3608, 0.0573, 0.7943], ["H", "2i", 0.3411, 0.4285, 0.4863], ["H", "2i", 0.4016, 0.5647, 0.2167], ["H", "2i", 0.4382, 0.8904, 0.9928], ["H", "2i", 0.4098, 0.3565, 0.9053], ["O", "2i", 0.2133, 0.6383, 0.0546], ["O", "2i", 0.2173, 0.6263, 0.462], ["O", "2i", 0.4187, 0.2995, 0.4992]], "relaxed_in": "r²SCAN+rVV10", "starting_structure": "a measured one from the Crystallography Open Database"}, "ground_state": {"method": "r²SCAN+rVV10", "program": "dft", "energy_above_hull_meV_per_atom": 201, "magnetic_order": "none"}, "notes_on_the_results": {"notes": ["Without the coupling, the conduction edge at the zone-boundary point k = (0, 0, 0.5) has three levels within 300 meV. With it, the second pair of levels there lies 245 meV higher than the first, and the third 300 meV higher. The closest fit to one threefold level has a split-off energy of under 1 meV. That doesn't count as a value, since unrelated levels can fit so small an energy by chance.", "Without the coupling, the valence edge isn't a threefold level that lies clear of the other bands, so it gets no split-off energy.", "The remaining notes are on the crystal's structure and ground state.", "Its volume ends 5% smaller than in the measured structure from which it began. The calculation leaves out thermal and zero-point expansion."]}, "run_times": {"this_property": ["r²SCAN single point, 2 runs (46 atoms): 5 s (24 k-points) and 10 s (96 k-points) on 16 vCPUs (AMD EPYC).", "r²SCAN single point with band energies, 2 runs (46 atoms, 24 k-points): 7 s (bands at 22 k-points) and 13 s (bands at 107 k-points) on 16 vCPUs (AMD EPYC).", "r²SCAN+SOC single point with band energies (46 atoms, 24 k-points, with a search for the band edges over many further k-points): 19 s on 16 vCPUs (AMD EPYC).", "Together these used 14 vCPU-minutes."]}}